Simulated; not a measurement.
{"formula": "VCu4Au5", "space_group": "P4/mmm", "property": "Mössbauer parameters", "of": {"nucleus": "197Au"}, "method": {"name": "r²SCAN", "program": "dft", "known_error": "Those of linear gold(I) were 11 to 38% too small, and those of square-planar gold(III) up to 1.9 mm/s off, most of all where the measured one is near zero. These runs use the DFT code's usual PAW data, as the ground state did."}, "notes": ["The hyperfine field rests on the calculated magnetic order, leaves out its orbital and dipolar parts, which can be as large, and isn't given as a value. It has hardly been tested at this nucleus, and may be several times off.", "Spin–orbit coupling is left out, which can move the gradients at and beside Au. In our tests it moved some heavy elements' by next to nothing, and Bi's in Bi₂Se₃ by over half.", "The gradients are those of the magnetic state, whose order, uneven filling of the orbitals or slight distortion can give a site a gradient or an asymmetry that the structure's symmetry forbids.", "The line was fitted to shifts from −1.47 to +2.45 mm/s, so one outside that range may be further off.", "The remaining notes are on the crystal's structure and ground state.", "r²SCAN can give a metal moments that are too large, or that the real one lacks, and can choose the wrong order."], "values": {"sites": {"Au1": {"isomer_shift_mm_per_s": null, "quadrupole_splitting_mm_per_s": 0.65, "Vzz_1e21_V_per_m2": 6.11, "asymmetry": 0, "Vzz_axis": "along c", "contact_hyperfine_field_T": null}, "Au2": {"isomer_shift_mm_per_s": null, "quadrupole_splitting_mm_per_s": -0.21, "Vzz_1e21_V_per_m2": -1.94, "asymmetry": 0, "Vzz_axis": "along c", "contact_hyperfine_field_T": null}, "Au3": {"isomer_shift_mm_per_s": null, "quadrupole_splitting_mm_per_s": 0.37, "Vzz_1e21_V_per_m2": 3.48, "asymmetry": 0, "Vzz_axis": "along c", "contact_hyperfine_field_T": null}}}, "structure": {"cell": {"a": 2.895, "c": 17.701}, "sites": [["V", "1a", 0, 0, 0], ["Cu", "2g", 0, 0, 0.207], ["Cu", "2g", 0, 0, 0.4021], ["Au", "1d", 0.5, 0.5, 0.5], ["Au", "2h", 0.5, 0.5, 0.1076], ["Au", "2h", 0.5, 0.5, 0.3039]], "relaxed_in": "r²SCAN", "starting_structure": "a calculated one from the Alexandria database"}, "ground_state": {"method": "r²SCAN", "program": "dft", "energy_above_hull_meV_per_atom": 16, "magnetic_order": "antiferromagnetic"}, "notes_on_the_results": {"notes": ["The parameters are for atoms at rest. Velocities are for the γ ray of 77.3 keV. The splitting has the sign of eQVzz, for the ground level's tabulated quadrupole moment Q of +547 mb (Stone, IAEA, INDC(NDS)-0833, 2021). A site's number counts its element's sites in the structure's order.", "At Au1 the isomer shift comes out as +1.53 mm/s.", "At Au1 the calculation gives a contact hyperfine field of zero.", "At Au2 the isomer shift comes out as +3.16 mm/s.", "At Au2 the calculation gives a contact hyperfine field of zero.", "At Au3 the isomer shift comes out as +1.41 mm/s.", "At Au3 the calculation gives a contact hyperfine field of zero.", "By Löwdin's projections in the DFT code, Au1's d orbitals hold 9.76 electrons, and dxy + dx²−y² − (dxz + dyz)/2 − dz² is −0.01, with z along the axis of Vzz; Au2's d orbitals hold 9.68 electrons, and dxy + dx²−y² − (dxz + dyz)/2 − dz² is +0.01, with z along the axis of Vzz; Au3's d orbitals hold 9.76 electrons, and dxy + dx²−y² − (dxz + dyz)/2 − dz² is −0.01, with z along the axis of Vzz. These counts move charge from anions to cations, so they compare only between sites with like neighbours, and to about 0.03 electron. A positive imbalance makes Vzz more positive, but uneven p orbitals, which aren't counted, often outweigh it.", "The isomer shift is against a source in Pt, from the density at the nucleus by a straight line that is fitted to the measured shifts of 12 sites. It misses those by nearly a fifth of their range, so the shift isn't given as a value."]}, "run_times": {"this_property": ["r²SCAN single point with electric field gradients (20 atoms, 648 k-points, spin-polarised): 3.2 min on 16 vCPUs (Intel Xeon).", "r²SCAN single point with electric field gradients on a coarser k-mesh as a check (20 atoms, 288 k-points, spin-polarised): 2.1 min on 16 vCPUs (Intel Xeon).", "r²SCAN single point (20 atoms, 288 k-points, spin-polarised): 46 s on 16 vCPUs (AMD EPYC).", "Together these used 97 vCPU-minutes."]}}